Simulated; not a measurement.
{"formula": "BaAuGa2Ge", "space_group": "I-4m2", "property": "optical response and colour of a metal", "method": {"name": "r²SCAN", "program": "dft", "known_error": "In our tests on 21 metals, its reflectance near 633 nm missed the measured one by 4 percentage points in the median, but by 19 to 28 in copper, TiN and AuAl₂, and in an earlier test by 38 in VN."}, "notes": ["The spectrum is that of independent particles, without local fields or spin–orbit coupling. The free electrons' damping isn't calculated, but taken as 0.1 eV. The transitions between bands are smeared by 0.1 eV, and their lifetimes, which would smooth peaks and dips, are left out.", "A reflectance is a flat surface's at normal incidence, and the colour is that of its mirror reflection in daylight. They and ε are means over polarisations. The film is free-standing and has that mean ε, and the sunlight is AM1.5G. The sphere is far smaller than the wavelength, and a value for a range is a mean over photon energy.", "r²SCAN puts the filled d bands of Au too high, so any transitions from them begin too low, in a true metal by some tenths of an eV.", "The lowest plasmon is taken as the first energy at which ε₁ rises through zero with an ε₂ under 2, or under 5 if that zero is sharp. The strongest peak of energy loss can lie far higher. Over 8 eV ε₁ often grazes zero, so the plasmon can be many eV wide, and another zero could have counted. Its energy hasn't been tested against measurement."], "structure": {"cell": {"a": 4.625, "c": 10.671}, "sites": [["Ba", "2a", 0, 0, 0], ["Au", "2c", 0, 0.5, 0.25], ["Ga", "4e", 0, 0, 0.3758], ["Ge", "2d", 0, 0.5, 0.75]], "relaxed_in": "r²SCAN", "starting_structure": "a calculated one from the Alexandria database"}, "values": {"unscreened_plasma_energy_of_free_electrons_eV": 3.62, "least_unscreened_plasma_energy_over_polarisations_eV": 2.53, "polarisation_of_plasmon_and_onset": "across c", "lowest_plasmon_eV": 11.78, "interband_onset_eV": null, "reflectance_percent": {"450 nm": 55, "550 nm": 58, "633 nm": 57, "650 nm": 58}, "permittivity_at_633_nm": {"ε1": -3.6, "ε2": 19}, "interband_ε2": {"0.5 eV": 119, "0.75 eV": 69, "1 eV": 52, "1.25 eV": 32, "1.5 eV": 22, "2 eV": 19, "3 eV": 14, "5 eV": 6.9}, "plasmonic_quality_−ε1/ε2_at_633_nm": 0.19, "colour_CIELAB": {"L*": 81, "a*": -2, "b*": 2, "C*": 3}, "sunlight_absorbed_by_an_opaque_piece_percent": 37, "daylight_through_a_10_nm_film_percent": 23, "width_of_hyperbolic_range_eV": 0.0, "absorption_of_a_small_sphere_in_water_um2_per_um3": {"400 to 700 nm": 16, "700 to 1350 nm": 4.8}, "mean_interband_ε2_from_800_to_2500_nm": 56}, "ground_state": {"method": "r²SCAN", "program": "dft", "energy_above_hull_meV_per_atom": 75, "magnetic_order": "none"}, "notes_on_the_results": {"notes": ["The free electrons' plasma energy is 3.62 eV (4.1 across c and 2.5 along c). The plasmon is given for light polarised across c, where the crystal conducts best. That polarisation's ε₁ first rises through zero at 0.32 eV, but with an ε₂ of 101 that is too damped to count as a plasmon. The lowest zero that is sharp, or has little loss, is the plasmon at 11.78 eV.", "Up to 8 eV, the mean ε₂ of the transitions between bands has a local peak of 123 at 0.6 eV. For light polarised across c, the ε₂ of the transitions between bands is already over 1 at 0.3 eV, the lowest energy that is looked at, so no onset is given. A clear window, in which it stays under 1 just above the plasmon, is looked for only where the plasmon lies under 5 eV.", "At 633 nm, by axis, ε is −6.2 + 19i across c and 1.6 + 20i along c. Depending on the polarisation, it reflects 60% across c and 52% along c, a contrast of 8 points.", "The absorption of a small sphere of it in water has no strong, clear peak between 0.5 and 5 eV, but rises to 75 μm² per μm³ by 5 eV. The sphere's plasmon needs ε₁ near −3.5 and a small ε₂.", "From 1.39 eV to 2.29 eV, ε₁ is negative for one polarisation and positive for another, and that is the widest of several such stretches. But to count as hyperbolic it has to be larger in size than ε₂ in both, and no such range is 0.05 eV wide. Within that stretch it comes nearest at 1.60 eV, where ε is −12 + 23i across c and 5.3 + 20i along c.", "The remaining notes are on the crystal's structure and ground state.", "The crystal lies 75 meV per atom above another structure of this formula, one built by analogy with a form of BaAuIn₂Ge, in space group I4mm."]}, "run_times": {"this_property": ["r²SCAN single point with independent-particle optics (5 atoms, 512 k-points, 73 bands, k·p interpolation between the k-points): 93 s on 4 vCPUs (Intel Xeon)."]}}